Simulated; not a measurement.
{"formula": "SrHfCu10", "space_group": "Pmmm", "property": "optical response and colour of a metal", "method": {"name": "r²SCAN", "program": "our DFT code", "known_error": "In our tests on 21 metals, its reflectance near 633 nm missed the measured one by 4 percentage points in the median, but by 19 to 28 in copper, TiN and AuAl₂, and in an earlier test by 38 in VN."}, "notes": ["The spectrum is that of independent particles, without local fields or spin–orbit coupling. The free electrons' damping isn't calculated, but taken as 0.1 eV. The transitions between bands are smeared by 0.1 eV, and their lifetimes, which would smooth peaks and dips, are left out.", "A reflectance is a flat surface's at normal incidence, and the colour is that of its mirror reflection in daylight. They and ε are means over polarisations. The film is free-standing and has that mean ε, and the sunlight is AM1.5G. The sphere is far smaller than the wavelength, and a value for a range is a mean over photon energy.", "r²SCAN puts the filled d bands of Cu too high, so any transitions from them begin too low, in a true metal by some tenths of an eV.", "The lowest plasmon is taken as the first energy at which ε₁ rises through zero with an ε₂ under 2, or under 5 if that zero is sharp. The strongest peak of energy loss can lie far higher. Over 8 eV ε₁ often grazes zero, so the plasmon can be many eV wide, and another zero could have counted. Its energy hasn't been tested against measurement."], "values": {"unscreened_plasma_energy_of_free_electrons_eV": 4.87, "least_unscreened_plasma_energy_over_polarisations_eV": 3.82, "polarisation_of_plasmon_and_onset": "along a", "lowest_plasmon_eV": 8.27, "interband_onset_eV": null, "reflectance_percent": {"450 nm": 53, "550 nm": 59, "633 nm": 64, "650 nm": 67}, "permittivity_at_633_nm": {"ε1": -8.4, "ε2": 11}, "interband_ε2": {"0.5 eV": 105, "0.75 eV": 70, "1 eV": 36, "1.25 eV": 19, "1.5 eV": 14, "2 eV": 10, "3 eV": 8.5, "5 eV": 6.1}, "plasmonic_quality_−ε1/ε2_at_633_nm": 0.79, "colour_CIELAB": {"L*": 81, "a*": 2, "b*": 6, "C*": 6}, "sunlight_absorbed_by_an_opaque_piece_percent": 30, "daylight_through_a_10_nm_film_percent": 36, "width_of_hyperbolic_range_eV": 0.0, "absorption_of_a_small_sphere_in_water_um2_per_um3": {"400 to 700 nm": 25, "700 to 1350 nm": 3.7}, "mean_interband_ε2_from_800_to_2500_nm": 45}, "structure": {"cell": {"a": 4.009, "b": 5.008, "c": 8.686}, "sites": [["Sr", "1a", 0, 0, 0], ["Hf", "1g", 0, 0.5, 0.5], ["Cu", "1d", 0.5, 0, 0.5], ["Cu", "1f", 0.5, 0.5, 0], ["Cu", "2q", 0, 0, 0.3453], ["Cu", "2r", 0, 0.5, 0.1835], ["Cu", "4v", 0.5, 0.2606, 0.2677]], "relaxed_in": "r²SCAN", "starting_structure": "a calculated one from the Alexandria database"}, "ground_state": {"method": "r²SCAN", "program": "our DFT code", "energy_above_hull_meV_per_atom": 59, "magnetic_order": "none"}, "repeats": [{"of": "a metal's optical spectrum", "report": ["Where the record gives no value, any figure that this repeat has for it isn't a value either.", "Optical spectrum by independent particles, in VASP with r²SCAN, on the structure that r²SCAN relaxed in our DFT code, without local fields or spin–orbit coupling. It takes from our DFT code what the highest bands add to ε₁. The free electrons' damping isn't calculated, but taken as 0.1 eV. VASP smears the transitions by 0.25 eV, against 0.1 in our DFT code, so more of the lowest ones' absorption can show at 0.5 eV.", "The free electrons' plasma energy is 4.58 eV (6.2 along a, 3.4 along b and 3.7 along c). The plasmon is given for light polarised along a, where the crystal conducts best. With the other transitions, the lowest plasmon lies at 8.20 eV, where that polarisation's ε₁ rises through zero and ε₂, with the free electrons' part, is 2.0.", "The transitions between bands give a mean ε₂ of 128 at 0.5 eV, 40 at 1 eV, 11 at 2 eV, 8.8 at 3 eV and 5.9 at 5 eV. For light polarised along a, their ε₂ is already over 1 at 0.3 eV, the lowest energy that is looked at, so no onset is given. A clear window, in which it stays under 1 just above the plasmon, is looked for only where the plasmon lies under 5 eV.", "At 633 nm (1.96 eV) the mean ε is −9.2 + 11i, so that −ε₁/ε₂ is 0.82, and a flat surface reflects 66%, as a mean over polarisations. By axis, ε is −11 + 8.4i along a, −7.6 + 12i along b and −8.8 + 13i along c. By axis it reflects 72% along a, 61% along b and 64% along c, a contrast of 11 points.", "It reflects 52% at 450 nm, 59% at 550 nm and 67% at 650 nm. In daylight that is a lightness L* of 81, with a* = 2 (red is positive and green negative) and b* = 7 (yellow is positive and blue negative), for a chroma of 8.", "An opaque piece absorbs 30% of sunlight (AM1.5G), and a free film 10 nm thick, with its ε averaged over directions, would pass 36% of daylight.", "A sphere of it in water, far smaller than the wavelength, has a cross-section for absorption, in μm² for each μm³, of 25 from 400 to 700 nm and 3.8 from 700 to 1350 nm, as means over photon energy. It has no strong, clear peak between 0.5 and 5 eV, but rises to 75 by 5 eV. The sphere's plasmon needs ε₁ near −3.5 and a small ε₂.", "From 800 to 2500 nm the transitions between bands give a mean ε₂ of 48. Within that range their ε₂ is 128 at 0.5 eV, 71 at 0.75 eV, 40 at 1 eV, 22 at 1.25 eV and 15 at 1.5 eV.", "From 4.85 eV to 4.95 eV, ε₁ is negative for one polarisation and positive for another. But to count as hyperbolic it has to be larger in size than ε₂ in both, and no such range is 0.05 eV wide. Within that stretch it comes nearest at 4.90 eV, where ε is −1.3 + 5.4i along a, 0.03 + 5.9i along b and −0.73 + 6.4i along c.", "These values are from the mean of the spectra on several k-meshes, whose plasma energies are 4.4, 4.6 and 4.7 eV."]}], "notes_on_the_results": {"notes": ["The free electrons' plasma energy is 4.87 eV (6.4 along a, 3.8 along b and 3.9 along c). The plasmon is given for light polarised along a, where the crystal conducts best. With the transitions between bands, the lowest plasmon lies at 8.27 eV, where that polarisation's ε₁ rises through zero and ε₂, with the free electrons' part, is 1.9.", "For light polarised along a, the ε₂ of the transitions between bands is already over 1 at 0.3 eV, the lowest energy that is looked at, so no onset is given. A clear window, in which it stays under 1 just above the plasmon, is looked for only where the plasmon lies under 5 eV.", "At 633 nm, by axis, ε is −11 + 8.5i along a, −6.6 + 11i along b and −7.9 + 12i along c. Depending on the polarisation, it reflects 72% along a, 59% along b and 62% along c, a contrast of 12 points by the unrounded values.", "The absorption of a small sphere of it in water has no strong, clear peak between 0.5 and 5 eV, but rises to 74 μm² per μm³ by 5 eV. The sphere's plasmon needs ε₁ near −3.5 and a small ε₂.", "From 4.74 eV to 4.99 eV, ε₁ is negative for one polarisation and positive for another. But to count as hyperbolic it has to be larger in size than ε₂ in both, and no such range is 0.05 eV wide. Within that stretch it comes nearest at 4.84 eV, where ε is −0.99 + 5.5i along a, 0.32 + 5.6i along b and −0.36 + 6.4i along c."]}, "run_times": {"this_property": ["Our DFT code, r²SCAN single point with independent-particle optics (12 atoms, 336 k-points, 168-point k-mesh for the optics, 179 bands, k·p interpolation between the k-points): 4.0 min on 4 vCPUs (Intel Xeon)."]}}